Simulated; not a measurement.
{"layers_of": "CH3", "formula": "CH3", "series": "Only the coverage changes.", "face": "tetragonal WSi₂(112)", "about": "Part of a network of reactions for the thermal atomic layer deposition of WSi2 on itself. The slab was cut from the crystal at rev-vdW-DF2's lattice (a = 3.226, c = 7.858 Å), and is 8.4 Å thick, with its lowest 57% of atoms held and Si outermost. In rev-vdW-DF2 it had the lowest surface energy of 19 endings of 9 low-index faces that aren't polar, each in its smallest cell, at chemical potentials midway between those of the film's equilibria with its two neighbouring solids. In rev-vdW-DF2's tests of this slab with Cl, CO and an adatom, a finer k-mesh than the energies' moved an energy of adsorption by up to 0.005 eV (0.3%), a wider cell (where the site was the same) by 0.04 eV (2.4%), and more held layers by 0.09 eV (5.5%), where the percentages are of those energies' mean size. Its outer atoms shift off their symmetric places, in patterns that lie within 0.02 eV a cell of one another. The film is taken to be this form of the crystal, though it may grow in another, or be amorphous.", "method": "Plane-wave PAW DFT in our DFT code. rev-vdW-DF2 made the structures and vibrations, from starts that learned potentials proposed, and r²SCAN+rVV10, optB88-vdW and RPBE are single points on those structures. optB88-vdW is close kin to rev-vdW-DF2, so their agreement shows little. RPBE has no dispersion, so it binds large fragments too weakly, to the slab and to each other. A star marks what is adsorbed. Energies are electronic, with no zero-point energy unless they say so. PET-MAD ran with D3 dispersion. The slab is W24Si60, with its lowest 48 atoms held, in a cell of 1.24 nm² by 25 Å, with a dipole correction. Its k-mesh is 2×2 shifted for structures and 3×3 for energies, which are extrapolated from a Gaussian smearing of 0.2 eV. Each energy had a search for lower electronic states. rev-vdW-DF2's also tested for a magnet, and the other methods have spin only where it found one. Each layer is the lowest that was found with every copy whole and touching the slab, and with no atom of the slab over about 1.8 Å from its site. It has to repeat with the cell, so an order that doesn't fit is missed. Copies may not come within bonding distance, of about 1.25 single bonds, except by metal, Si or B atoms, or as bare P. Nothing here tests a layer against breaking up, or against a compound of the film.", "known_errors": ["Against 9 binding energies of H, O and small molecules on Ru, Rh and Ir, derived from measurements, the mean absolute error was 0.33 eV (29% of the mean size) in rev-vdW-DF2, 0.49 (43%) in r²SCAN+rVV10, 0.33 (29%) in optB88-vdW and 0.29 (25%) in RPBE. In rev-vdW-DF2, all of them were too strong. RPBE's error is mostly that of NH₃ and two alkanes, which it binds too weakly or not at all. In rev-vdW-DF2, 7 differences between them of over 0.2 eV (0.61 on average) were 25% off, and 100% had the right sign. So rev-vdW-DF2 missed our pass mark (0.2 eV and 25%, with differences under 50% off and 85% right in sign). Trends between faces are barely tested. No measured case had a halogen, a precursor or a large ligand, or was on Mo or a compound.", "Against the 7 densest layers seen in vacuum on Ru and Rh, the mean absolute error was 0.10 of a layer (17% of the mean size) in rev-vdW-DF2, 0.14 (23%) in r²SCAN+rVV10, 0.10 (17%) in optB88-vdW and 0.08 (14%) in RPBE. Ours end where one more molecule binds by under 30 kT, partly at assumed temperatures, and Cl's and Br's were 56% and 31% too dense in rev-vdW-DF2, though slow sticking may limit the measured ones. Against 2 measured falls of binding with coverage on Ru, the mean absolute error was 0.18 eV (41% of the mean size) in rev-vdW-DF2, 0.15 (34%) in r²SCAN+rVV10, 0.18 (40%) in optB88-vdW and 0.07 (16%) in RPBE. So rev-vdW-DF2 met our pass mark (20% in the layers, and 0.2 eV and 50% in the falls). No measured case was of a large ligand, or on Mo or a compound.", "For 42 random fragments and faces, a search twice as long from another seed differed by 0.010 eV a copy on average over 216 counts (4% of their mean change with coverage), and 0.24 at worst, where no atom of the slab had moved by over 0.8 Å. Where one had, it was 0.037 eV a copy on average over 69 counts (11% of their mean change with coverage), and 0.23 at worst.", "In 54 random cases with no spin in the narrower cells, VASP's r²SCAN+rVV10 gave the changes in a copy's mean energy with coverage within 0.011 eV of this program's on average (2.4% of their mean size), and 0.05 eV at worst."], "search": "At each count the learned potential PET-MAD began 48 to 96 relaxations, of ordered and random arrangements and of changes to the lowest. Another learned potential also ranked the lowest, with short anneals. DFT relaxed up to 4 of each count, and a lower one may exist.", "reaction": "CH3(g) → CH3*", "how_to_read": "A further copy's energy is the mean for those added since the row before. Structures have z from the clean slab's highest atom, and leave out H. Distances between copies leave out H. Only the last listed copy vibrates, with everything else still, and it needn't be a typical one.", "clean_face_in_rev-vdW-DF2": {"sides_Å": [[12.88, 0.0], [-3.26, 9.66]], "repeats_of_its_smallest_cell": 6, "work_function_eV": 4.63, "highest_atoms_Å": "Si 4.67 4.68 -1.62; Si 7.90 1.46 -1.62; Si 11.11 4.68 -1.62; Si 1.46 1.46 -1.62; Si 1.44 7.89 -1.62; Si 7.88 7.90 -1.62; W 7.12 3.92 -1.21; W 10.36 0.70 -1.21; W 0.68 3.92 -1.21; W 3.92 0.70 -1.21; W 3.89 7.14 -1.21; W 10.33 7.14 -1.21; Si 6.29 6.27 -0.50; Si 9.53 3.05 -0.50; Si -0.15 6.27 -0.50; Si 3.09 3.05 -0.50; Si 3.06 9.49 -0.50; Si 9.50 9.49 -0.50; Si 5.70 2.22 0.00; Si 5.67 8.66 0.00; Si 12.14 2.22 0.00; Si -0.76 8.66 0.00; Si 2.47 5.44 0.00; Si 8.91 5.44 0.00"}, "layers": [{"copies": 1, "per_nm²": 0.8, "each_further_copy_eV": {"rev-vdW-DF2": -2.9, "r²SCAN+rVV10": -2.87, "optB88-vdW": -2.87, "RPBE": -2.54, "range": "0.36 eV, 13% of their mean size (0.03 eV without RPBE)", "signs": "agree"}, "in_rev-vdW-DF2": {"copies_by_their_bonds": {"C to 1 Si": 1}, "bonds_to_the_slab_Å": {"C–Si": "1.90"}, "mean_bader_charge_e": -0.63, "work_function_eV": 4.46, "largest_move_of_a_slab_atom_Å": 0.13, "the_last_copy's_wavenumbers_cm-1": "110 124 141 526 723 743 1207 1392 1394 2932 3011 3028", "structure_Å": "C 12.09 2.28 2.02"}}, {"copies": 4, "per_nm²": 3.2, "each_further_copy_eV": {"rev-vdW-DF2": -2.82, "r²SCAN+rVV10": -2.75, "optB88-vdW": -2.8, "RPBE": -2.45, "range": "0.37 eV, 14% of their mean size (0.07 eV without RPBE)", "signs": "agree"}, "mean_of_all_copies_eV": {"rev-vdW-DF2": -2.84, "r²SCAN+rVV10": -2.78, "optB88-vdW": -2.82, "RPBE": -2.48}, "in_rev-vdW-DF2": {"copies_by_their_bonds": {"C to 1 Si": 4}, "bonds_to_the_slab_Å": {"C–Si": "1.90"}, "to_the_nearest_other_copy_Å": "4.54", "mean_bader_charge_e": -0.64, "work_function_eV": 4.16, "largest_move_of_a_slab_atom_Å": 0.17, "the_last_copy's_wavenumbers_cm-1": "117 122 146 522 719 739 1203 1392 1394 2926 3005 3021", "structure_Å": "C 5.58 8.74 2.03; C 5.59 2.32 2.01; C -0.86 8.74 2.03; C 12.03 2.31 2.01"}}, {"copies": 6, "per_nm²": 4.8, "each_further_copy_eV": {"rev-vdW-DF2": -2.66, "r²SCAN+rVV10": -2.54, "optB88-vdW": -2.66, "RPBE": -2.27, "range": "0.39 eV, 15% of their mean size (0.12 eV without RPBE)", "signs": "agree"}, "mean_of_all_copies_eV": {"rev-vdW-DF2": -2.78, "r²SCAN+rVV10": -2.7, "optB88-vdW": -2.77, "RPBE": -2.41}, "in_rev-vdW-DF2": {"copies_by_their_bonds": {"C to 1 Si": 6}, "bonds_to_the_slab_Å": {"C–Si": "1.90"}, "to_the_nearest_other_copy_Å": "4.54", "mean_bader_charge_e": -0.65, "work_function_eV": 4.12, "largest_move_of_a_slab_atom_Å": 0.24, "the_last_copy's_wavenumbers_cm-1": "116 126 141 518 710 736 1201 1392 1392 2920 2997 3017", "structure_Å": "C 5.51 8.78 2.02; C 2.31 5.56 2.02; C -0.90 2.34 2.02; C -0.93 8.78 2.02; C 8.74 5.56 2.02; C 5.54 2.35 2.02"}}, {"copies": 8, "per_nm²": 6.4, "mean_of_all_copies_eV": {"rev-vdW-DF2": -2.47, "r²SCAN+rVV10": -2.38, "optB88-vdW": -2.47, "RPBE": -2.0}, "in_rev-vdW-DF2": {"copies_by_their_bonds": {"C to 1 Si": 7, "C to 1 Si and 1 W; H to 1 W": 1}, "bonds_to_the_slab_Å": {"C–Si": "1.90 to 1.93", "C–W": "2.60", "H–W": "2.04"}, "to_the_nearest_other_copy_Å": "3.17 to 4.24", "mean_bader_charge_e": -0.66, "work_function_eV": 3.95, "largest_move_of_a_slab_atom_Å": 1.34, "the_last_copy_is_bonded": "C to 1 Si and 1 W; H to 1 W", "the_last_copy's_wavenumbers_cm-1": "188 257 366 525 673 791 1241 1291 1446 2316 2942 3010", "structure_Å": "C 2.29 5.47 2.02; C -0.91 8.73 2.03; C 5.25 2.43 2.06; C 7.24 8.37 2.24; C 8.87 2.37 1.88; C -0.55 2.23 2.01; C 9.19 5.53 1.99; C 3.65 8.63 0.85"}}, {"copies": 10, "per_nm²": 8.0, "mean_of_all_copies_eV": {"rev-vdW-DF2": -2.27, "r²SCAN+rVV10": -2.16, "optB88-vdW": -2.27, "RPBE": -1.74}, "in_rev-vdW-DF2": {"copies_by_their_bonds": {"C to 1 Si": 8, "C to 1 Si and 1 W; H to 1 W": 2}, "bonds_to_the_slab_Å": {"C–Si": "1.90 to 1.93", "C–W": "2.61", "H–W": "2.04"}, "to_the_nearest_other_copy_Å": "3.39 to 3.73", "mean_bader_charge_e": -0.67, "work_function_eV": 3.88, "largest_move_of_a_slab_atom_Å": 1.63, "the_last_copy_is_bonded": "C to 1 Si", "the_last_copy's_wavenumbers_cm-1": "200 215 262 490 703 740 1197 1397 1410 2933 3006 3024", "structure_Å": "C 8.58 5.96 2.02; C 11.87 0.47 0.87; C 5.43 0.48 0.87; C 2.40 2.44 1.89; C 2.14 5.96 2.02; C -0.97 8.52 2.07; C 5.47 8.51 2.07; C 5.30 4.16 2.24; C 11.74 4.15 2.24; C 8.83 2.44 1.89"}}, {"copies": 12, "per_nm²": 9.6, "mean_of_all_copies_eV": {"rev-vdW-DF2": -2.09, "r²SCAN+rVV10": -1.98, "optB88-vdW": -2.1, "RPBE": -1.49}, "in_rev-vdW-DF2": {"copies_by_their_bonds": {"C to 1 Si": 10, "C to 1 Si and 1 W; H to 1 W": 2}, "bonds_to_the_slab_Å": {"C–Si": "1.90 to 1.94", "C–W": "2.59", "H–W": "1.99"}, "to_the_nearest_other_copy_Å": "3.04 to 3.41", "mean_bader_charge_e": -0.66, "work_function_eV": 3.96, "largest_move_of_a_slab_atom_Å": 0.88, "the_last_copy_is_bonded": "C to 1 Si", "the_last_copy's_wavenumbers_cm-1": "234 297 353 497 684 751 1211 1413 1423 2984 3061 3089", "structure_Å": "C 12.09 2.14 2.04; C 0.30 5.39 0.85; C 6.73 5.39 0.85; C 5.48 8.80 2.09; C 5.65 2.14 2.04; C 9.99 5.34 2.07; C -0.96 8.80 2.09; C 3.55 5.34 2.07; C 8.82 2.53 1.94; C 8.70 8.52 1.82; C 2.26 8.52 1.82; C 2.39 2.53 1.94"}}, {"copies": 13, "per_nm²": 10.5, "mean_of_all_copies_eV": {"rev-vdW-DF2": -1.96, "r²SCAN+rVV10": -1.85, "optB88-vdW": -1.96, "RPBE": -1.33}, "in_rev-vdW-DF2": {"copies_by_their_bonds": {"C to 1 Si": 10, "C to 1 Si and 1 W; H to 1 W": 3}, "bonds_to_the_slab_Å": {"C–Si": "1.88 to 1.95", "C–W": "2.47 to 2.59", "H–W": "1.96 to 2.00"}, "to_the_nearest_other_copy_Å": "2.85 to 3.17", "mean_bader_charge_e": -0.67, "work_function_eV": 3.83, "largest_move_of_a_slab_atom_Å": 1.3, "the_last_copy_is_bonded": "C to 1 Si and 1 W; H to 1 W", "the_last_copy's_wavenumbers_cm-1": "257 348 383 620 685 823 1081 1350 1473 2520 2916 3052", "structure_Å": "C 12.11 2.20 1.98; C 0.27 5.18 0.79; C 6.71 5.41 0.86; C 5.61 8.61 2.07; C 5.61 2.15 2.06; C 9.60 5.17 2.07; C -1.06 7.35 2.67; C 3.63 5.51 2.18; C 8.75 2.33 1.91; C 8.78 8.79 1.93; C 2.26 8.56 1.74; C 2.42 2.76 1.93; C 2.76 -0.12 0.92"}}, {"copies": 14, "per_nm²": 11.3, "mean_of_all_copies_eV": {"rev-vdW-DF2": -1.81, "r²SCAN+rVV10": -1.7, "optB88-vdW": -1.8, "RPBE": -1.16}, "in_rev-vdW-DF2": {"copies_by_their_bonds": {"C to 1 Si": 11, "C to 1 Si and 1 W; H to 1 W": 2, "C to 1 Si and 1 W": 1}, "bonds_to_the_slab_Å": {"C–Si": "1.88 to 2.17", "C–W": "2.35 to 2.58", "H–W": "1.94 to 2.00"}, "to_the_nearest_other_copy_Å": "2.75 to 3.07", "mean_bader_charge_e": -0.65, "work_function_eV": 3.83, "largest_move_of_a_slab_atom_Å": 1.45, "the_last_copy_is_bonded": "C to 1 Si and 1 W; H to 1 W", "the_last_copy's_wavenumbers_cm-1": "246 311 463 579 664 821 1231 1317 1473 2301 3005 3095", "structure_Å": "C 5.70 5.43 1.93; C -0.72 5.87 1.98; C 0.05 8.66 2.06; C -0.57 3.04 0.82; C 6.20 8.35 2.01; C 5.48 1.88 2.01; C 0.87 0.44 1.02; C 9.19 4.97 2.03; C 9.23 7.67 0.83; C 8.47 2.16 1.94; C 11.41 1.03 2.76; C 2.40 5.62 2.02; C 2.58 2.67 1.98; C 3.38 8.60 0.83"}}, {"copies": 16, "per_nm²": 12.9, "mean_of_all_copies_eV": {"rev-vdW-DF2": -1.45, "r²SCAN+rVV10": -1.33, "optB88-vdW": -1.42, "RPBE": -0.76}, "in_rev-vdW-DF2": {"copies_by_their_bonds": {"C to 1 Si": 10, "C to 1 Si and 1 W; H to 1 W": 4, "C to 1 W": 1, "C to 1 Si and 1 W": 1}, "bonds_to_the_slab_Å": {"C–Si": "1.85 to 2.06", "C–W": "2.35 to 2.54", "H–W": "1.89 to 2.10"}, "to_the_nearest_other_copy_Å": "2.63 to 3.05", "mean_bader_charge_e": -0.65, "work_function_eV": 3.57, "largest_move_of_a_slab_atom_Å": 1.41, "the_last_copy_is_bonded": "C to 1 Si and 1 W; H to 1 W", "the_last_copy's_wavenumbers_cm-1": "301 341 420 660 712 789 1080 1336 1432 2692 2944 3093", "structure_Å": "C 12.07 2.03 2.05; C -0.11 4.95 0.85; C 6.56 4.71 1.15; C 5.68 7.18 2.74; C 5.16 2.45 1.96; C 9.36 5.49 2.11; C -0.94 7.24 2.68; C 3.04 4.97 2.10; C 9.22 2.69 1.90; C 8.86 8.73 1.79; C 3.16 9.45 1.97; C 2.09 2.18 2.05; C 2.88 -0.35 0.84; C 7.35 1.82 -0.05; C 2.27 7.26 0.81; C 9.41 -0.36 0.84"}}, {"copies": 17, "per_nm²": 13.7, "mean_of_all_copies_eV": {"rev-vdW-DF2": -1.25, "r²SCAN+rVV10": -1.12, "optB88-vdW": -1.21, "RPBE": -0.54}, "in_rev-vdW-DF2": {"copies_by_their_bonds": {"C to 1 Si": 10, "C to 1 Si and 1 W; H to 1 W": 4, "C to 1 Si and 1 W; H to 1 Si": 2, "C to 1 Si and 1 W": 1}, "bonds_to_the_slab_Å": {"C–Si": "1.83 to 2.14", "C–W": "2.28 to 2.59", "H–Si": "1.84 to 1.88", "H–W": "1.88 to 2.08"}, "to_the_nearest_other_copy_Å": "2.62 to 3.05", "mean_bader_charge_e": -0.66, "work_function_eV": 3.37, "largest_move_of_a_slab_atom_Å": 1.53, "the_last_copy_is_bonded": "C to 1 Si and 1 W; H to 1 Si", "the_last_copy's_wavenumbers_cm-1": "322 359 474 560 672 816 1259 1320 1453 2695 2792 3118", "structure_Å": "C -0.99 2.23 1.94; C 0.08 4.94 0.83; C 6.40 5.03 0.89; C 5.70 7.41 2.57; C 5.19 2.62 1.97; C 10.26 5.40 2.62; C -0.36 7.32 2.68; C 3.11 5.06 2.05; C 8.92 2.87 2.02; C 9.43 9.07 2.07; C 3.03 9.48 1.98; C 2.08 2.33 2.02; C -0.35 9.49 0.97; C 7.25 1.80 0.00; C 2.35 7.28 0.74; C 9.56 -0.08 1.10; C 8.82 6.56 0.67"}}], "denser_layers": "The search stopped once further copies bound over 3.5 eV more weakly than a lone one on PET-MAD. Beyond 14 in the cell further copies are unbound against CH3(g) in every method, so those rows are forced packings. A real layer may saturate well before that, or take up more by rebuilding the face further.", "lower_structures": ["In rev-vdW-DF2, with 14 in the cell, a start in which a copy broke up ended 0.17 eV a cell lower, so that layer is at best metastable.", "In rev-vdW-DF2, with 16 in the cell, a start in which a copy broke up ended 1.27 eV a cell lower, so that layer is at best metastable.", "In rev-vdW-DF2, with 17 in the cell, a start in which a copy broke up ended 3.63 eV a cell lower, so that layer is at best metastable."], "whether_the_methods_agree_on_further_copies": {"margin_eV": 0.05, "on_each_member's_sign": {"agree": 3, "disagree": 0}, "on_each_pair's_order": {"agree": 3, "disagree": 0}}, "doubts": ["Some of these results are doubtful; see the notes after them."], "notes_on_the_results": {"doubts": ["With 8, 10, 12, 13, 14, 16, 17 in the cell, atoms of the slab move by up to 1.6 Å, which the listed structures don't show. So those energies include a lifting of atoms or a rebuilding of the face, which wasn't searched for itself. They can lie several eV a cell above the lowest, so no further copy's energy is listed between such a row and the next."]}, "run_times": ["a search for a fragment's layers with the learned potential PET-MAD (156 atoms): 7,983 s on 16 vCPUs (AMD EPYC).", "anneals by molecular dynamics, and relaxations with a learned potential, and not DFT, 10 runs (88 to 152 atoms): 103 to 144 s each on one shared H100.", "relaxations with a learned potential, and not DFT, 10 runs (88 to 152 atoms): 1 to 4 s each on one shared H100.", "rev-vdW-DF2 relaxation of a slab in our DFT code, 32 runs (84 to 152 atoms): 26 to 532 s each on 16 vCPUs (AMD EPYC).", "rev-vdW-DF2 single point on a slab in our DFT code, with a search for lower electronic states, 12 runs (84 to 152 atoms): 16 to 461 s each on 16 vCPUs (AMD EPYC).", "r²SCAN+rVV10 single point on a slab in our DFT code, with a search for lower electronic states, 11 runs (84 to 152 atoms): 82 to 202 s each on 16 vCPUs (AMD EPYC).", "optB88-vdW single point on a slab in our DFT code, with a search for lower electronic states, 11 runs (84 to 152 atoms): 29 to 81 s each on 16 vCPUs (AMD EPYC).", "RPBE single point on a slab in our DFT code, with a search for lower electronic states, 11 runs (84 to 152 atoms): 19 to 54 s each on 16 vCPUs (AMD EPYC).", "rev-vdW-DF2 force constants of an adsorbate by finite differences in our DFT code, 10 runs (88 to 152 atoms): 419 to 709 s each on 16 vCPUs (AMD EPYC, Intel Xeon)."]}